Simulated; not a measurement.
{"formula": "Hf6Pt7Al16", "space_group": "Fm-3m", "property": "optical response and colour of a metal", "method": {"name": "r²SCAN", "program": "dft", "known_error": "In our tests on 21 metals, its reflectance near 633 nm missed the measured one by 4 percentage points in the median, but by 19 to 28 in copper, TiN and AuAl₂, and in an earlier test by 38 in VN."}, "notes": ["The spectrum is that of independent particles, without local fields or spin–orbit coupling. The free electrons' damping isn't calculated, but taken as 0.1 eV. The transitions between bands are smeared by 0.1 eV, and their lifetimes, which would smooth peaks and dips, are left out.", "A reflectance is a flat surface's at normal incidence, and the colour is that of its mirror reflection in daylight. They and ε are means over polarisations. The film is free-standing and has that mean ε, and the sunlight is AM1.5G. The sphere is far smaller than the wavelength, and a value for a range is a mean over photon energy. The dip is the lowest clear local minimum from 390 to 750 nm, and its place is only rough.", "The lowest plasmon is taken as the first energy at which ε₁ rises through zero with an ε₂ under 2, or under 5 if that zero is sharp. The strongest peak of energy loss can lie far higher. Over 8 eV ε₁ often grazes zero, so the plasmon can be many eV wide, and another zero could have counted. Its energy hasn't been tested against measurement."], "structure": {"cell": {"a": 12.305}, "sites": [["Hf", "24e", 0.3182, 0, 0], ["Pt", "4a", 0, 0, 0], ["Pt", "24d", 0, 0.25, 0.25], ["Al", "32f", 0.1201, 0.1201, 0.1201], ["Al", "32f", 0.3348, 0.3348, 0.3348]], "relaxed_in": "r²SCAN", "starting_structure": "a calculated one from the Materials Project"}, "values": {"unscreened_plasma_energy_of_free_electrons_eV": 2.85, "lowest_plasmon_eV": 17.84, "interband_onset_eV": null, "reflectance_percent": {"450 nm": 51, "550 nm": 43, "633 nm": 46, "650 nm": 47}, "permittivity_at_633_nm": {"ε1": 7.7, "ε2": 17}, "dip_in_reflectance": {"wavelength_nm": 570, "reflectance_percent": 43}, "interband_ε2": {"0.5 eV": 43, "0.75 eV": 23, "1 eV": 24, "1.25 eV": 15, "1.5 eV": 17, "2 eV": 16, "3 eV": 19, "5 eV": 9.5}, "colour_CIELAB": {"L*": 73, "a*": 2, "b*": -7, "C*": 7}, "sunlight_absorbed_by_an_opaque_piece_percent": 50, "daylight_through_a_10_nm_film_percent": 27, "absorption_of_a_small_sphere_in_water_um2_per_um3": {"400 to 700 nm": 10, "700 to 1350 nm": 5.5}, "mean_interband_ε2_from_800_to_2500_nm": 22}, "ground_state": {"method": "r²SCAN", "program": "dft", "energy_above_hull_meV_per_atom": 0, "magnetic_order": "none"}, "notes_on_the_results": {"notes": ["The DFT code found the electrons' ground state again for the spectrum, with its own PAW datasets, at the structure that an earlier build had relaxed. The spectrum's ε₁ includes, at each photon energy, the part from the empty bands above those that are summed, and from the atoms' cores where their datasets allow that.", "The mean ε₁ first rises through zero at 0.80 eV, but with an ε₂ of 24 that is too damped to count as a plasmon. The lowest zero that is sharp, or has little loss, is the plasmon at 17.84 eV.", "Up to 8 eV, the mean ε₂ of the transitions between bands has local peaks of 18 at 1.7 eV and 23 at 2.6 eV. It is already over 1 at 0.3 eV, the lowest energy that is looked at, so no onset is given. A clear window, in which it stays under 1 just above the plasmon, is looked for only where the plasmon lies under 5 eV.", "Between 0.5 and 5 eV, a small sphere of it in water absorbs with its most prominent peak at 1.27 eV, where its cross-section for each volume is 7.2 μm² per μm³ and ε is 4.3 + 15i. By 5 eV that cross-section has risen further, to 53. The sphere's plasmon needs ε₁ near −3.5 and a small ε₂.", "ε₁ only grazes zero at the plasmon of 17.84 eV, so a small change in ε₁ would remove that crossing. At energies just above the plasmon it stays under 0.01, and it turns negative again at 17.93 eV. Its widest positive stretch after that is from 18.94 eV to the spectrum's end, at 24.00 eV."]}, "run_times": {"this_property": ["r²SCAN single point with independent-particle optics (29 atoms, 5×5×5 k-mesh, 205 empty bands, k·p interpolation between the k-points): 2.1 min on 16 vCPUs (Intel Xeon)."]}}